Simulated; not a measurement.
{"formula": "BaIrAgGa2", "space_group": "P4/mmm", "property": "Mössbauer parameters", "of": {"nucleus": "193Ir"}, "method": {"name": "r²SCAN", "program": "dft", "known_error": "These runs use's own PAW data, which differ from the ground state's."}, "notes": ["Spin–orbit coupling is left out, which can move the gradients at and beside Ir. In our tests it moved some heavy elements' by next to nothing, and Bi's in Bi₂Se₃ by over half.", "The line was fitted to shifts from −2.26 to +0.26 mm/s, so one outside that range may be further off."], "values": {"sites": {"Ir": {"isomer_shift_mm_per_s": 0.33, "quadrupole_splitting_mm_per_s": -0.19, "Vzz_1e21_V_per_m2": -1.25, "asymmetry": 0, "Vzz_axis": "along c"}}}, "structure": {"cell": {"a": 4.754, "c": 5.378}, "sites": [["Ba", "1a", 0, 0, 0], ["Ir", "1d", 0.5, 0.5, 0.5], ["Ag", "1c", 0.5, 0.5, 0], ["Ga", "2e", 0, 0.5, 0.5]], "relaxed_in": "r²SCAN", "starting_structure": "a calculated one from the Alexandria database"}, "ground_state": {"method": "r²SCAN", "program": "dft", "energy_above_hull_meV_per_atom": 50, "magnetic_order": "none"}, "notes_on_the_results": {"notes": ["The parameters are for atoms at rest. Velocities are for the γ ray of 73 keV. The splitting has the sign of eQVzz, for the ground level's tabulated quadrupole moment Q of +751 mb (Stone, IAEA, INDC(NDS)-0833, 2021).", "By Löwdin's projections in the DFT code, Ir's d orbitals hold 8.11 electrons, and dxy + dx²−y² − (dxz + dyz)/2 − dz² is −0.25, with z along the axis of Vzz. These counts move charge from anions to cations, so they compare only between sites with like neighbours, and to about 0.03 electron. A positive imbalance makes Vzz more positive, but uneven p orbitals, which aren't counted, often outweigh it.", "The isomer shift is against Ir metal, from the density at the nucleus by a straight line that is fitted to the measured shifts of 7 sites. So few sites make the known error itself unsure, and five of them are complex ions, which we calculated in salts of our own choice."]}, "run_times": {"this_property": ["r²SCAN single point with electric field gradients (5 atoms, 3,168 k-points): 43 s on 4 vCPUs (Intel Xeon).", "r²SCAN single point with electric field gradients on a coarser k-mesh as a check (5 atoms, 1,536 k-points): 20 s on 4 vCPUs (Intel Xeon).", "r²SCAN single point (5 atoms, 720 k-points): 15 s on 4 vCPUs (AMD EPYC).", "Together these used 5.2 vCPU-minutes."]}}